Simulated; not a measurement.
{"formula": "AgPu2S4", "space_group": "Fd-3m", "property": "magnetic ground state among collinear orders", "method": {"name": "r²SCAN+rVV10", "program": "dft", "known_error": "On compounds of Ce, Yb and the actinides in our tests, it told rightly whether a magnet has a net moment or is an antiferromagnet in 29 of 41, and gave moments to 30 of 43 that have no magnetic order."}, "notes": ["The moments are spins alone, and a site's is that within a sphere whose radius is about 0.4 of its atom's shortest bond.", "The values with spin–orbit coupling rest on a further run, with no atom moved and the spins started along c. All the others leave it out. A small change in an actinide's spin doesn't show that the coupling matters little.", "The polarisation is averaged over about 0.1 eV.", "A partly filled 5f shell has several states in r²SCAN, and a calculation can end in one that is up to 0.1 eV per atom above the lowest, with another gap and another ranking of the magnetic orders.", "The moments on plutonium are the spins alone, without the orbital moment, which opposes the spin and is usually as large or larger. The real moments on plutonium, and their order, may be quite different, or they may vanish. With five 5f electrons plutonium's real moment is about 1 μB at most, and with six it is zero, so a larger spin here doesn't mean a larger real moment.", "r²SCAN+rVV10 can give a metal moments that are too large, or that the real one lacks, and can choose the wrong order."], "caution": "Some of these results are doubtful; see the notes after them.", "values": {"magnetic_order": "ferromagnetic", "kind_of_order_is_decided_in_this_method": true, "net_moment_μB_per_formula_unit": 9.0, "magnetisation_T": 0.58, "site_moments_μB": {"Pu": 4.38, "S": -0.1}, "spin_polarisation_at_fermi_level_percent": 100, "whole_band_gap_of_the_insulating_spin_eV": 2.57, "with_spin_orbit": {"sizes_of_spin_moments_μB": {"Pu": 4.18}, "net_spin_moment_μB_per_formula_unit": 8.69}, "without_it_on_the_same_k_points": {"sizes_of_spin_moments_μB": {"Pu": 4.38}, "net_spin_moment_μB_per_formula_unit": 9.0}, "list_of_orders_from_another_structure_or_filling": [{"order": "parallel spins", "energy_meV_per_magnetic_atom": 0}, {"order": "spins opposed in 2/3 of the Pu–Pu pairs at 4.00 Å and 1/3 at 6.92 Å", "energy_meV_per_magnetic_atom": 23}, {"order": "spins opposed in 1/3 of the Pu–Pu pairs at 4.00 Å and 2/3 at 6.92 Å", "energy_meV_per_magnetic_atom": 94}, {"order": "spins opposed in 2/3 of the Pu–Pu pairs at 4.00 Å and 2/3 at 6.92 Å", "energy_meV_per_magnetic_atom": 101}]}, "structure": {"origin_choice": 2, "cell": {"a": 11.302}, "sites": [["Ag", "8a", 0.125, 0.125, 0.125], ["Pu", "16d", 0.5, 0.5, 0.5], ["S", "32e", 0.2584, 0.2584, 0.2584]], "relaxed_in": "r²SCAN+rVV10", "starting_structure": "a calculated one from the Alexandria database"}, "ground_state": {"method": "r²SCAN+rVV10", "program": "dft", "energy_above_hull_meV_per_atom": 71}, "notes_on_the_results": {"notes": ["By their coarse meshes of k-points, the list's energies can be several meV off.", "The runs in the list of orders had another structure, spin state or filling of the orbitals than the ground state, so their energies don't measure the coupling of its spins.", "This is the lowest state found from 17 collinear starts. The list's distances and energies, per Pu, are from rougher runs with fewer k-points, on one structure close to the final one. With the two compared states relaxed and with the full k-points, the best other state (spins opposed in half of the pairs at 4.00 Å and half at 6.92 Å) lies 11.6 meV per Pu higher.", "Parallel spins gain 38 meV per Pu on leaving the crystal's symmetry, under which the electrons share a degenerate level's orbitals equally. That comes from filling some of those orbitals rather than others, together with the distortion, and mostly from the filling if the atoms hardly move.", "Spin–orbit coupling, which the search of orders leaves out, splits an f shell's levels by itself, so the real crystal may gain nothing by distorting.", "It is a half-metal, with its gap in the minority spin. r²SCAN puts the filled 5f levels of plutonium too high and the empty ones too low, which can close a gap, and then makes its magnetic order and spin polarisation unreliable."]}}